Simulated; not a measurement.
{"formula": "CaLaCu2", "space_group": "Amm2", "property": "orbital make-up of the electronic states", "method": {"name": "r²SCAN, with Löwdin's projections of the states", "program": "our DFT code", "known_error": "In our tests on 61 crystals, our DFT code and VASP agreed within 0.05 eV on a centre and 1 point on a share nine times in ten, but another choice of orbitals often changes a share by 10 to 60% of itself, and typically moves a centre by 0.1 eV, or by 0.3 for an early metal's d and 0.7 for a metal's p."}, "notes": ["Our DFT code projects the states on free atoms' orbitals, made orthogonal by Löwdin's method, and our own script averages over energy, so counts and shares are approximate.", "A shell's centre is the mean energy of the middle 80% of its filled states, over all its element's atoms, and its marks are the means around their 10% and 90% points. Its count includes its share of the bonds, so a formally empty shell has one too.", "Energies are from the Fermi level, and states are counted down to −12 eV, or −17 for La 5d. A shell may have gaps between its marks, so its centre is a mean and needn't be a level. Weight in a distant band can pull a mark far out, and the centre too.", "Densities of states are of both spins, and are converged to about 5%, except beside narrow peaks and in dips. Those at the Fermi level are averaged over about 0.1 eV, so beside a steep edge they take in its tail.", "The rest of the states lies in shells that aren't named, such as most elements' outer s, or in no orbital, as between the atoms. Most metals' empty p shells aren't projected on, so their neighbours' counts and shares take in part of that weight.", "The empty d shell of Ca is projected on for the shares, and not for the counts.", "The d shells of Ca and La are wide enough to take in part of the neighbours' states, so their weight in the filled states and at the Fermi level can be too high.", "The f shell of La is empty in the free atom, so its count is mixed in from other states, and its weight in the filled states and at the Fermi level depends much on the projection."], "caution": "The crystal's structure or ground state is in some doubt; see the notes after the results.", "values": {"filled_shells": {"La 5d": {"electrons_per_atom": 2.6, "centre_eV": -1.73, "lower_mark_eV": -4.0, "upper_mark_eV": -0.2}, "La 4f": {"electrons_per_atom": 0.1, "centre_eV": -1.61, "lower_mark_eV": -3.6, "upper_mark_eV": -0.1}, "Cu 3d": {"electrons_per_atom": 9.8, "centre_eV": -3.14, "lower_mark_eV": -3.6, "upper_mark_eV": -2.6}}, "states_at_the_fermi_level_per_eV_per_atom": 0.78, "mean_states_per_eV_per_atom_in_ranges_from_the_fermi_level": {"−1.5 to 0 eV": 0.49, "−0.3 to 0 eV": 0.81, "0 to 0.3 eV": 0.8, "0 to 1.5 eV": 0.99}, "shares_at_the_fermi_level_percent": {"La 5d": 48, "Ca 3d": 15, "Cu 3d": 5, "La 4f": 4, "the rest": 28}, "states_at_the_fermi_level_per_eV_per_atom_of_its_element": {"Ca 3d": 0.48, "La 5d": 1.5, "La 4f": 0.13, "Cu 3d": 0.076}}, "structure": {"cell": {"a": 4.44, "b": 4.057, "c": 10.809}, "sites": [["Ca", "2a", 0, 0, 0], ["La", "2b", 0.5, 0, 0.2782], ["Cu", "2a", 0, 0, 0.702], ["Cu", "2b", 0.5, 0, 0.5771]], "relaxed_in": "r²SCAN", "starting_structure": "a calculated one from the Open Quantum Materials Database"}, "ground_state": {"method": "r²SCAN", "program": "our DFT code", "energy_above_hull_meV_per_atom": 33, "magnetic_order": "none"}, "notes_on_the_results": {"notes": ["Within 1.5 eV of the Fermi level the density of states, per eV and atom and averaged over about 0.1 eV, is highest (1.17) at +1.35 eV. Within 1.5 eV of the Fermi level it is lowest (0.099) at the lower end of that range.", "The remaining notes are on the crystal's structure and ground state.", "Another structure of this formula, one built by analogy with a form of LaEuCu₂, in space group P2_1/m, lies 28 meV per atom below the crystal."]}, "run_times": {"this_property": ["Our DFT code, r²SCAN single point with density of states, 2 runs (4 atoms, 648 k-points, 4,335-point k-mesh for the density of states): 24 to 28 s each on 16 vCPUs (AMD EPYC).", "Of these, the runs added for the analysis of the shells (methods run: r²SCAN) used 6.4 vCPU-minutes.", "Of these, the runs added for the analysis of the Fermi level (methods run: r²SCAN) used 7.5 vCPU-minutes.", "A calculation may also rest on runs that weren't added for it."]}}